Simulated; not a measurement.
{"formula": "La2Rh4InSn3", "space_group": "P-4m2", "property": "Bader charges", "method": {"name": "r²SCAN, with Bader's analysis of the density", "program": "our DFT code", "known_error": "In our tests on over 100 crystals, our DFT code's and VASP's mean charges of an element differed by 0.01 e in the median, and by about 0.3 e at most, in perchlorates, where our DFT code's match a calculation with all the electrons."}, "notes": ["Sites are numbered by element in the order of the structure's list, and are given only where an element's atoms differ by 0.05 e or more.", "A Bader charge is not an oxidation state: in a salt it's usually smaller, and in an alloy it also counts how the atoms share the space.", "Our own script averages the atoms' charges, and gives any maximum of the density on a bond between two like atoms of a non-metal or metalloid to those atoms.", "Electrons between the atoms, as in an electride, count as an atom's unless the density has a maximum there.", "The values leave out spin–orbit coupling."], "structure": {"cell": {"a": 4.501, "c": 10.78}, "sites": [["La", "2g", 0, 0.5, 0.2471], ["Rh", "1a", 0, 0, 0], ["Rh", "1b", 0.5, 0.5, 0], ["Rh", "2g", 0, 0.5, 0.6342], ["In", "1c", 0.5, 0.5, 0.5], ["Sn", "1d", 0, 0, 0.5], ["Sn", "2g", 0, 0.5, 0.8733]], "relaxed_in": "r²SCAN", "starting_structure": "a calculated one from the Alexandria database"}, "values": {"mean_charges_e": {"La": 1.61, "Rh": -1.01, "In": 0.28, "Sn": 0.17}, "charges_of_unlike_sites_e": {"Rh1": -0.82, "Rh2": -0.82, "Rh3": -1.19, "Sn1": 0.13, "Sn2": 0.19}, "mean_basin_volumes_Å3": {"La": 22.6, "Rh": 22.6, "In": 19.6, "Sn": 21.1}}, "ground_state": {"method": "r²SCAN", "program": "our DFT code", "energy_above_hull_meV_per_atom": 7, "magnetic_order": "none"}, "run_times": {"this_property": ["Our DFT code, r²SCAN single point with Bader charges (10 atoms, 384 k-points): 45 s on 4 vCPUs (AMD EPYC)."]}}